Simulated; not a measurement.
{"formula": "RbKP3", "space_group": "Fmmm", "property": "refractive index and optical absorption", "method": {"name": "r²SCAN+rVV10 by independent particles, moved to HSE06's gap, without excitons, local fields, phonons or spin–orbit coupling", "program": "dft", "known_error": "In our tests on 54 crystals with direct gaps over 1.2 eV, it missed the refractive index measured below the gap by 3% on average, while Abbe numbers were about a quarter too high, and absorption near the edge was often only half the measured."}, "notes": ["Local fields, which are strong in a molecule or a molecular ion, would lower the index most along its bonds, and can halve the birefringence.", "The onsets share the error of HSE06's gap. In our tests on 150 semiconductors to which it gave 1 to 4 eV, HSE06 missed the measured gap by 0.3 eV on average, and was up to about 1 eV too narrow in ionic ones.", "Coordinates of k are in the reciprocal axes of the conventional cell."], "caution": "The crystal's structure or ground state is in some doubt; see the notes after the results.", "values": {"refractive_index_at_long_wavelengths": 2.47, "electronic_permittivity": 6.09, "refractive_index_at_589_nm": 3.08, "refractive_index_at_589_nm_by_polarisation": {"along a": 3.13, "along b": 2.25, "along c": 3.8}, "birefringence_at_long_wavelengths": 0.715, "birefringence_at_589_nm": 1.553, "abbe_number": null, "onset_of_direct_absorption_at_1_per_μm_eV": 1.68, "onset_above_band_gap_eV": 0.37, "onset_of_direct_absorption_at_10_per_μm_eV": 2.1, "direct_absorption_at_589_nm_per_μm": 10, "efficiency_of_an_ideal_solar_cell_0.5_μm_thick_by_direct_absorption_percent": 22.0}, "structure": {"cell": {"a": 8.501, "b": 9.416, "c": 14.841}, "sites": [["Rb", "8f", 0.25, 0.25, 0.25], ["K", "8h", 0, 0.2299, 0], ["P", "8i", 0, 0, 0.355], ["P", "16n", 0.2199, 0, 0.4274]], "relaxed_in": "r²SCAN+rVV10", "starting_structure": "a calculated one, made by putting other elements into a structure from the Materials Project or the Crystallography Open Database and relaxing it with the learned potential PET-OMat"}, "ground_state": {"method": "r²SCAN+rVV10", "program": "dft", "energy_above_hull_meV_per_atom": 0, "magnetic_order": "none"}, "notes_on_the_results": {"notes": ["Every transition is moved up by 0.41 eV, which makes the least direct gap 1.31 eV, as in HSE06. That is also its band gap.", "The transition across r²SCAN+rVV10's least direct gap, at the zone-boundary point k = (0, 1, 0), is weak: its Kane energy 2|p|²/m is 0.03 eV, as a mean over polarisations (0.00 along a, 0.08 along b and 0.00 along c). The first transition at that point whose mean Kane energy is 1 eV or more lies 2.67 eV higher.", "Direct absorption that is under 1 per μm, but can still matter in a thick piece, begins at the least direct gap of 1.31 eV.", "Some polarisation reaches 1 per μm at 1.66 eV, and at 2.10 eV all of them do, a spread of 0.43 eV. By axis, it is first reached at 1.66 eV along a, 1.95 eV along b and 2.10 eV along c.", "Up to 8 eV, the mean ε₂, smoothed by 0.1 eV, has peaks of 10 at 2.5 eV, 5.5 at 4.5 eV, 9.6 at 5.9 eV and 6.1 at 7.7 eV.", "Light of 589 nm lies above the direct gap, so the index there is the real part of a complex one, which we haven't tested and which can change fast with the wavelength. The mean index doesn't rise from 656 nm to 486, where it is 2.96 and 2.21, so it has no Abbe number.", "Sunlight (AM1.5G) offers 35.7 mA/cm² above the band gap of 1.31 eV, of which a film 500 nm thick on a mirror, with no reflection at its front, absorbs 23.9. With only the radiative loss of a perfect absorber with that gap, a film's efficiency would be 22.0%.", "The remaining notes are on the crystal's structure and ground state.", "At its size, the gap in r²SCAN+rVV10 is typically 20 to 40% too narrow, by our tests, and can be under half the real one."]}, "run_times": {"this_property": ["HSE06 single point with band energies (10 atoms, 63 k-points, bands at 5 k-points): 9 s on 16 vCPUs (AMD EPYC).", "r²SCAN+rVV10 single point with independent-particle optics (10 atoms, 75 k-points, 86 bands, k·p interpolation between the k-points): 47 s on 4 vCPUs (Intel Xeon).", "r²SCAN+rVV10 single point with independent-particle optics (10 atoms, 75 k-points, 1 k-point for the optics, 17 empty bands): 30 s on 4 vCPUs (Intel Xeon).", "Together these used 7.5 vCPU-minutes."]}}